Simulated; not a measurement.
{"material": "P6₃/mmc Ti₂AlN(0001) on Im-3m Cr(100)", "family": "joints between two conductors", "design": {"substrate": "Cr", "film": "Ti2AlN", "fit": 1}, "method": "One abrupt interface between two stoichiometric slabs in vacuum, at 0 K, with the film strained to the substrate. Indices are on the axes of each space group's standard setting. Each crystal was relaxed beforehand in r²SCAN+rVV10 in VASP. The learned potential PET-MAD ranked its faces and endings, and with D3 chose the arrangement, and but for magnetic metals and some other magnets set the film's thinning and inner displacements and each slab's far face, which DFT holds as they are. r²SCAN+rVV10 in our DFT code (PAW, 480 eV, dipole correction) relaxed up to 6 Å on each side of the interface, and the same atoms of each slab alone, for up to three pairs of endings. The values are those of the pair with the highest work of separation less the cost of its two cuts, which is the potential's less what the bare slabs gain in DFT.", "check_against_measurements": {"summary": "The works were compared with published values for 30 pairs. The 6 pairs of solid elements, whose values rest on estimated surface energies, were 0.27 J/m² off (root mean square), but the 24 of a metal on a carbide, nitride or boride, mostly measured as liquid drops and then raised by 28% (the median by which the solid metals' calculated surface energies exceed their liquids' measured surface tensions), were 1.3 J/m² too high on average, and their differences hardly beat predicting none (1.15 against 1.26 J/m²). The work functions of 41 faces, nearly all of elements, were 0.31 eV off, and 0.11 eV too low on average. Works between other compounds, and the distance, are unchecked. About a fifth of the library was added after this comparison: most of its magnets, ordered alloys and semimetals, every crystal of over 24 atoms, and those with Pr, Nd or a noble gas.", "properties": {"work of separation": {"bar": "missed, with an error in a change of 1.18 J/m², against a bar of 0.45 and 1.44 for predicting no change", "least_change_taken_as_resolved": "1.45 J/m²"}, "contact potential": {"bar": "missed, with an error in a change of 0.41 eV, against a bar of 0.30 and 0.82 for predicting no change", "least_change_taken_as_resolved": "0.45 eV"}}}, "warnings": ["r²SCAN makes chromium's moments several times too large, and its real order is a spin-density wave, so these values needn't be real chromium's.", "Chromium's calculated lattice constant is 2.3% over the measured one, so the strains aren't real chromium's.", "Nothing tests how far the two crystals would react in time, or whether this interface could be grown. Other faces, endings or oxygen contents can give very different values."], "substrate": {"formula": "Cr", "space_group": "Im-3m", "lattice_lengths_A": [2.951, 2.951, 2.951], "face": "(100)", "cells_in_the_ending": 1, "outer_planes_before_relaxing": "Cr, Cr at 1.5 Å, Cr at 3.0 Å", "space_group_note": "The group is that without the spins. The cell was relaxed in a magnetic order of lower symmetry.", "bare_work_function_eV": 3.82}, "film": {"formula": "Ti2AlN", "space_group": "P6_3/mmc", "lattice_lengths_A": [2.975, 2.975, 13.605], "face": "(0001)", "cells_in_the_ending": 1, "outer_planes_before_relaxing": "Ti, N at 1.2 Å, Ti at 2.3 Å", "on_the_relaxed_bare_face": "each element's outermost atom lies at a depth of 0.0 Å for Ti, 1.1 Å for N and 4.5 Å for Al", "note": "The lattice lengths are the unstrained crystal's, and the bare levels the strained film's.", "bare_work_function_eV": 4.87}, "fit": "8 cells of Ti₂AlN(0001) on 7 of Cr(100), with [11-20] along [010], in 60.9 Å² and 120 atoms; the film is strained by +0.2% and −0.8% in the plane and +0.2% along its normal", "values": {"work_of_separation_J_per_m2": 3.7, "shortest_distance_across_A": 2.5, "contact_potential_eV": 1.05}, "standard_errors": {}, "definitions": {"work_of_separation_J_per_m2": "The energy to part the interface into two relaxed slabs, with the film still strained.", "shortest_distance_across_A": "The shortest distance between an atom of the substrate and one of the film.", "contact_potential_eV": "The film's work function less the substrate's, on the bare faces that join."}, "search": ["the learned potential PET-MAD, with D3's dispersion, relaxed 32 placings of 2 pairs of endings, and has a work of separation of 4.66 J/m² for this one", "Cr ends, before relaxing and in one cell of its face, in Cr, Cr at 1.5 Å, Cr at 3.0 Å", "Ti₂AlN ends, before relaxing and in one cell of its face, in Ti, N at 1.2 Å, Ti at 2.3 Å", "the potential has no spin, and was given V in place of Cr", "in the search, magnetic Cr kept its bulk's structure throughout"], "other_endings": ["in the same DFT with Ti₂AlN ending in Al, Ti at 2.2 Å, which ranks 0.58 J/m² behind: contact potential +0.22 eV and work of separation 3.10 J/m², with a bare work function of 4.05 eV for Ti₂AlN and Al–Cr nearest across (its joined cell's furthest atom, of Al, moved 1.64 Å; less sure, for a rearranged joined cell)"], "bonding": "shortest distance across 2.50 Å (Ti–Cr, the film's atom first); contacts within 1.17 times their covalent radii and 0.7 Å of both atoms' shortest: Ti–Cr 27.9 per nm² at 2.50–3.22 Å", "magnetism": ["bulk Cr is antiferromagnetic, with 2.7 µB on Cr, which came lowest from 3 collinear starts in VASP's r²SCAN before it was relaxed, by 293 meV for each magnetic atom; longer and non-collinear orders weren't tried, and the real crystal's may differ", "in our DFT code's spheres, which differ from VASP's, its magnetic atoms nearest the interface have 2.8 to 2.9 µB on Cr, against 3.3 µB on Cr at the bare face; inside the slab they have 2.5 to 2.6 µB on Cr", "Cr's cells are counted as magnetic ones, and its slab's moments needn't cancel", "with spins started as in the bulk, the joined cell has −2.3 µB, and its parts 0.0"], "moments_of_the_structures_atoms_bohr_magnetons": [-3.28, 2.66, -2.48, 2.55, -2.52, 2.61, -2.49, 2.92, -3.28, 2.66, -2.47, 2.53, -2.47, 2.56, -2.36, 2.84, -3.28, 2.65, -2.47, 2.51, -2.44, 2.5, -2.37, 2.79, -3.28, 2.65, -2.47, 2.5, -2.43, 2.48, -2.31, 2.75, -3.28, 2.65, -2.47, 2.5, -2.46, 2.5, -2.39, 2.76, -3.28, 2.66, -2.47, 2.52, -2.51, 2.54, -2.43, 2.8, -3.28, 2.66, -2.47, 2.54, -2.53, 2.61, -2.54, 2.89, 0.0, -0.0, -0.0, 0.02, -0.0, 0.06, 0.03, -0.23, 0.0, -0.0, -0.0, 0.02, -0.0, 0.06, 0.03, -0.19, 0.0, -0.0, -0.0, 0.02, -0.0, 0.05, 0.03, -0.23, 0.0, -0.01, -0.0, 0.01, -0.0, 0.05, 0.02, -0.16, 0.0, -0.01, 0.0, 0.01, -0.0, 0.04, 0.02, -0.12, 0.0, -0.01, 0.0, 0.01, -0.0, 0.05, 0.02, -0.09, 0.0, -0.01, -0.0, 0.01, -0.0, 0.05, 0.02, -0.17, 0.0, -0.01, -0.0, 0.01, -0.0, 0.06, 0.02, -0.17], "structure": {"cell_A": [[2.951, 0.0, 0.0], [0.0, 20.655, 0.0], [0.0, 0.0, 38.4]], "symbols": "Cr Cr Cr Cr Cr Cr Cr Cr Cr Cr Cr Cr Cr Cr Cr Cr Cr Cr Cr Cr Cr Cr Cr Cr Cr Cr Cr Cr Cr Cr Cr Cr Cr Cr Cr Cr Cr Cr Cr Cr Cr Cr Cr Cr Cr Cr Cr Cr Cr Cr Cr Cr Cr Cr Cr Cr Al Ti N Ti Al Ti N Ti Al Ti N Ti Al Ti N Ti Al Ti N Ti Al Ti N Ti Al Ti N Ti Al Ti N Ti Al Ti N Ti Al Ti N Ti Al Ti N Ti Al Ti N Ti Al Ti N Ti Al Ti N Ti Al Ti N Ti Al Ti N Ti", "substrate_atoms": 56, "positions_from_the_learned_potential_A": [[1.48, 1.48, 7.26], [0.0, 0.0, 8.74], [1.48, 1.48, 10.22], [0.0, 0.0, 11.69], [1.48, 1.48, 13.17], [0.0, 0.0, 14.64], [1.48, 1.48, 16.12], [0.0, 0.0, 17.59], [1.48, 4.43, 7.26], [0.0, 2.95, 8.74], [1.48, 4.43, 10.22], [0.0, 2.95, 11.69], [1.48, 4.43, 13.17], [0.0, 2.95, 14.64], [1.48, 4.43, 16.12], [0.0, 2.95, 17.59], [1.48, 7.38, 7.26], [0.0, 5.9, 8.74], [1.48, 7.38, 10.22], [0.0, 5.9, 11.69], [1.48, 7.38, 13.17], [0.0, 5.9, 14.64], [1.48, 7.38, 16.12], [0.0, 5.9, 17.59], [1.48, 10.33, 7.26], [0.0, 8.85, 8.74], [1.48, 10.33, 10.22], [0.0, 8.85, 11.69], [1.48, 10.33, 13.17], [0.0, 8.85, 14.64], [1.48, 10.33, 16.12], [0.0, 8.85, 17.59], [1.48, 13.28, 7.26], [0.0, 11.8, 8.74], [1.48, 13.28, 10.22], [0.0, 11.8, 11.69], [1.48, 13.28, 13.17], [0.0, 11.8, 14.64], [1.48, 13.28, 16.12], [0.0, 11.8, 17.59], [1.48, 16.23, 7.26], [0.0, 14.75, 8.74], [1.48, 16.23, 10.22], [0.0, 14.75, 11.69], [1.48, 16.23, 13.17], [0.0, 14.75, 14.64], [1.48, 16.23, 16.12], [0.0, 14.75, 17.59], [1.48, 19.18, 7.26], [0.0, 17.7, 8.74], [1.48, 19.18, 10.22], [0.0, 17.7, 11.69], [1.48, 19.18, 13.17], [0.0, 17.7, 14.64], [1.48, 19.18, 16.12], [0.0, 17.7, 17.59], [0.62, 9.24, 31.14], [2.09, 10.1, 28.9], [0.61, 10.96, 27.73], [0.61, 9.24, 26.57], [2.09, 10.11, 24.36], [0.63, 9.25, 22.05], [0.6, 11.02, 20.92], [2.03, 10.17, 19.7], [2.1, 6.66, 31.14], [0.62, 7.52, 28.9], [2.09, 8.38, 27.73], [2.09, 6.66, 26.57], [0.61, 7.52, 24.36], [2.1, 6.64, 22.06], [2.13, 8.39, 20.91], [0.7, 7.48, 19.74], [0.62, 4.08, 31.14], [2.09, 4.94, 28.9], [0.61, 5.8, 27.73], [0.61, 4.08, 26.57], [2.09, 4.94, 24.36], [0.62, 4.06, 22.11], [0.6, 5.75, 20.94], [2.03, 4.81, 19.74], [2.1, 1.49, 31.14], [0.62, 2.35, 28.9], [2.09, 3.22, 27.73], [2.09, 1.5, 26.57], [0.61, 2.36, 24.36], [2.08, 1.48, 22.19], [2.11, 3.15, 21.0], [0.67, 2.22, 19.89], [0.62, 19.57, 31.14], [2.09, 20.43, 28.9], [0.61, 0.64, 27.73], [0.61, 19.57, 26.57], [2.09, 20.43, 24.36], [0.61, 19.57, 22.24], [0.59, 0.58, 21.08], [2.04, 20.36, 19.94], [2.1, 16.98, 31.14], [0.62, 17.85, 28.9], [2.09, 18.71, 27.73], [2.09, 16.99, 26.57], [0.61, 17.85, 24.36], [2.07, 16.99, 22.22], [2.09, 18.7, 21.1], [0.63, 17.88, 20.0], [0.62, 14.4, 31.14], [2.09, 15.26, 28.9], [0.61, 16.13, 27.73], [0.61, 14.41, 26.57], [2.09, 15.27, 24.36], [0.62, 14.43, 22.14], [0.58, 16.16, 21.05], [2.02, 15.4, 19.83], [2.1, 11.82, 31.14], [0.62, 12.68, 28.9], [2.09, 13.55, 27.73], [2.09, 11.82, 26.57], [0.61, 12.69, 24.36], [2.09, 11.85, 22.08], [2.12, 13.62, 20.97], [0.68, 12.84, 19.77]], "relaxed_positions_A": [[1.48, 1.48, 7.26], [0.0, 0.0, 8.74], [1.48, 1.48, 10.22], [0.0, 0.0, 11.69], [1.48, 1.48, 13.18], [0.0, 0.01, 14.68], [1.47, 1.53, 16.18], [0.09, 0.07, 17.62], [1.48, 4.43, 7.26], [0.0, 2.95, 8.74], [1.48, 4.43, 10.22], [0.0, 2.95, 11.69], [1.47, 4.43, 13.17], [-0.0, 2.98, 14.65], [1.49, 4.49, 16.14], [-0.07, 3.09, 17.59], [1.48, 7.38, 7.26], [0.0, 5.9, 8.74], [1.48, 7.38, 10.22], [0.0, 5.9, 11.69], [1.48, 7.38, 13.16], [0.0, 5.92, 14.63], [1.47, 7.41, 16.12], [0.03, 5.99, 17.56], [1.48, 10.33, 7.26], [0.0, 8.85, 8.74], [1.48, 10.33, 10.22], [0.0, 8.85, 11.69], [1.47, 10.32, 13.16], [0.0, 8.85, 14.62], [1.49, 10.3, 16.12], [0.04, 8.87, 17.54], [1.48, 13.28, 7.26], [0.0, 11.8, 8.74], [1.48, 13.28, 10.22], [0.0, 11.8, 11.69], [1.48, 13.27, 13.16], [-0.0, 11.78, 14.63], [1.47, 13.21, 16.13], [-0.07, 11.72, 17.55], [1.48, 16.23, 7.26], [0.0, 14.75, 8.74], [1.48, 16.23, 10.22], [0.0, 14.75, 11.69], [1.47, 16.22, 13.18], [0.0, 14.73, 14.65], [1.47, 16.16, 16.16], [0.1, 14.63, 17.58], [1.48, 19.18, 7.26], [0.0, 17.7, 8.74], [1.48, 19.18, 10.22], [0.0, 17.7, 11.69], [1.47, 19.18, 13.19], [-0.01, 17.69, 14.67], [1.47, 19.18, 16.2], [-0.14, 17.6, 17.61], [0.63, 9.25, 31.2], [2.1, 10.11, 28.97], [0.62, 10.98, 27.79], [0.62, 9.25, 26.63], [2.09, 10.12, 24.42], [0.61, 9.25, 22.1], [0.6, 11.0, 20.95], [2.03, 10.15, 19.73], [2.1, 6.67, 31.2], [0.62, 7.53, 28.97], [2.09, 8.39, 27.79], [2.09, 6.67, 26.63], [0.62, 7.54, 24.42], [2.09, 6.65, 22.12], [2.1, 8.39, 20.94], [0.66, 7.5, 19.76], [0.63, 4.09, 31.2], [2.1, 4.95, 28.97], [0.62, 5.81, 27.79], [0.62, 4.09, 26.63], [2.09, 4.95, 24.42], [0.61, 4.08, 22.16], [0.6, 5.77, 20.98], [2.03, 4.86, 19.77], [2.1, 1.51, 31.2], [0.62, 2.37, 28.97], [2.09, 3.23, 27.79], [2.09, 1.51, 26.63], [0.62, 2.37, 24.42], [2.09, 1.5, 22.23], [2.1, 3.19, 21.03], [0.66, 2.27, 19.88], [0.63, 19.58, 31.2], [2.1, 20.44, 28.97], [0.62, 0.65, 27.79], [0.62, 19.58, 26.63], [2.09, 20.45, 24.42], [0.63, 19.58, 22.26], [0.61, 0.62, 21.11], [2.06, 20.4, 19.94], [2.1, 17.0, 31.2], [0.62, 17.86, 28.97], [2.09, 18.72, 27.79], [2.09, 17.0, 26.63], [0.62, 17.86, 24.42], [2.09, 17.0, 22.24], [2.11, 18.73, 21.11], [0.66, 17.89, 19.96], [0.63, 14.41, 31.2], [2.1, 15.28, 28.97], [0.62, 16.14, 27.79], [0.62, 14.42, 26.63], [2.09, 15.28, 24.42], [0.62, 14.43, 22.17], [0.6, 16.17, 21.06], [2.05, 15.37, 19.84], [2.1, 11.83, 31.2], [0.62, 12.69, 28.97], [2.09, 13.56, 27.79], [2.09, 11.84, 26.63], [0.62, 12.7, 24.42], [2.09, 11.84, 22.12], [2.11, 13.6, 20.98], [0.66, 12.78, 19.79]], "largest_force_eV_per_A": 0.056}, "run_times": ["structure search with the learned potential PET-MAD and D3 (120 atoms): 117 s on 16 vCPUs (Intel Xeon).", "r²SCAN+rVV10 relaxation of a slab in our DFT code, 6 runs (56 to 120 atoms): 46 to 4,189 s each on 16 vCPUs (AMD EPYC, Intel Xeon).", "r²SCAN+rVV10 single point of a slab in our DFT code, 2 runs (120 atoms): 624 to 900 s each on 60 vCPUs (AMD EPYC, Intel Xeon).", "r²SCAN+rVV10 single point of a slab in our DFT code, 3 runs (56 to 64 atoms): 30 to 68 s each on 16 vCPUs (AMD EPYC)."]}